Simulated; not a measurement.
{"formula": "Nb2Ni3S8", "space_group": "Pbam", "property": "spin–orbit splittings at the band edges", "method": {"name": "r²SCAN with spin–orbit coupling", "program": "dft", "known_error": "In our tests on 11 semiconductors with no atom heavier than tellurium, r²SCAN's split-off energies were typically 5% under the measured ones (in Carrier and Wei, arXiv:cond-mat/0403409), while its gaps are usually too narrow, and its spin splittings have had only one test against measurement (Sakano et al., arXiv:1205.3005)."}, "notes": ["The bands, and so the gap, were made self-consistent with spin–orbit coupling, with no atom moved.", "The crystal has an inversion, which with time reversal keeps every level twofold, so no band's spins are split.", "Coordinates of k are in the reciprocal axes of the conventional cell."], "caution": "The crystal's structure or ground state is in some doubt; see the notes after the results.", "values": {"r²SCAN_gap_without_the_coupling_eV": 0.49, "r²SCAN_gap_with_the_coupling_eV": 0.48, "valence_top_at": "zone-boundary point k = (0, 0.5, 0)", "conduction_bottom_at": "zone-boundary point k = (0, 0, 0.5)", "valence_spin_splitting_meV": 0, "valence_spin_splitting_coefficient_α_eV_Å": 0, "conduction_spin_splitting_meV": 0, "conduction_spin_splitting_coefficient_α_eV_Å": 0}, "structure": {"cell": {"a": 10.369, "b": 14.232, "c": 3.332}, "sites": [["Ni", "2a", 0, 0, 0], ["Ni", "4g", 0.1482, 0.267, 0], ["Nb", "4h", 0.1878, 0.8742, 0.5], ["S", "4g", 0.0138, 0.8451, 0], ["S", "4g", 0.2119, 0.0004, 0], ["S", "4h", 0.0791, 0.3594, 0.5], ["S", "4h", 0.2326, 0.7079, 0.5]], "relaxed_in": "r²SCAN", "starting_structure": "a calculated one from the Open Quantum Materials Database"}, "ground_state": {"method": "r²SCAN", "program": "dft", "energy_above_hull_meV_per_atom": 0, "magnetic_order": "none"}, "notes_on_the_results": {"notes": ["Without the coupling, neither edge is a threefold level that lies clear of the other bands, so no split-off energy is given.", "The remaining notes are on the crystal's structure and ground state.", "In r²SCAN, a gap as narrow as this crystal's is often half the real one, or less."]}, "run_times": {"this_property": ["r²SCAN+SOC single point with band energies (26 atoms, 32 k-points, with a search for the band edges over many further k-points): 35 s on 16 vCPUs (AMD EPYC)."]}}